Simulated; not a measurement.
{"formula": "Mn3O4", "space_group": "I4_1/amd", "property": "relaxed structure and ground state", "method": {"name": "MS2", "program": "VASP 6.6.1", "in_general": "The crystal is relaxed with density functional theory in VASP, a plane-wave PAW code, using MS2, a meta-GGA functional, with spin. DFT starts from a learned potential's guess (PET-MAD or PET-OMat) where that lies near the starting structure, and from the starting structure too where the guess goes far. A few collinear magnetic orders are tried wherever a moment survives, and the relaxation keeps the starting symmetry unless such an order lowers it. All this is at 0 K, for perfectly ordered crystals, without zero-point energy, spin–orbit coupling, a Hubbard U or long-range dispersion forces. VASP gives the energies, forces and stresses, and our own optimiser moves the atoms and the cell, with the stress corrected for the finite cutoff. In our tests, runs on one structure settled in states up to 0.17 eV per atom apart, and volumes were up to 8% too small."}, "values": {"volume_Å3_per_atom": 11.08, "density_g_per_cm3": 4.9, "formation_energy_eV_per_atom": -1.866, "band_gap_eV": 1.38, "least_direct_gap_eV": 1.38, "magnetic_order": "antiferromagnetic", "net_spin_moment_μB_per_formula_unit": 0.0, "largest_atomic_spin_moment_μB": 3.88}, "structure": {"origin_choice": 2, "cell": {"a": 5.736, "c": 9.427}, "sites": [["Mn", "4a", 0, 0.75, 0.125], ["Mn", "8d", 0, 0, 0.5], ["O", "16h", 0, 0.0266, 0.2574]], "relaxed_in": "MS2", "starting_structure": "a measured one from the Crystallography Open Database", "before_relaxation": {"space_group": "I4_1/amd", "origin_choice": 2, "cell": {"a": 5.769, "c": 9.46}, "sites": [["Mn", "4a", 0, 0.75, 0.125], ["Mn", "8d", 0, 0, 0.5], ["O", "16h", 0, 0.0277, 0.2592]]}}, "measured": ["Measured at 295 K: a = 5.769 Å and c = 9.460 Å (Baron et al., American Mineralogist 83, 786, 1998; COD 9001963). The relaxed volume is 1.5% smaller. In the measured cell, the relaxed fractional coordinates put every atom within 0.02 Å of its measured place."], "notes_on_the_results": {"notes": ["Relaxed Mn₃O₄: space group I4_1/amd, 14 atoms in the primitive cell, 11.08 Å³ per atom, 4.90 g/cm³", "Neighbours: Mn1 has 4 O at 2.02 Å [MnO₄ tetrahedron, angles 104 to 112°]. Mn2 has 6 O (4 at 1.92 and 2 at 2.29 Å) [MnO₆ octahedron, uneven bonds, angles 84 to 96°]. O has 4 Mn (2 at 1.92, 1 at 2.02 and 1 at 2.29 Å). The shortest Mn–Mn distance is 2.87 Å.", "Formation energy: −1.866 eV per atom, from antiferromagnetic distorted δ-Mn (space group I4/mmm, not its usual form) and O₂ molecules.", "Magnetism: undecided, since the lowest states are too close to rank with confidence. One has a net moment of 1.0 μB per formula unit, and the results here are for another, which is antiferromagnetic, with no net moment. Spins are opposed in all of the Mn2–Mn2 pairs at 2.87 Å and in half at 3.11 Å. The spins form (110) layers 1.0 Å apart, two up and two down. The moments within atomic spheres, whose radii are about 0.4 of each atom's shortest bond and so grow with it, are Mn1 ±3.88, Mn2 ±3.14, O ±0.04 μB.", "This is the lowest state found from 15 collinear starts. On the structure relaxed from parallel spins, rougher runs with fewer k-points give the states these energies in meV per Mn, by the share of pairs that are opposed: half of Mn2–Mn2 at 2.89 Å, 3/4 of Mn1–Mn2 at 3.44 Å and none of Mn1–Mn1 at 3.74 Å, −104; this order (all of Mn2–Mn2 at 2.89 Å, half of Mn1–Mn2 at 3.44 Å and all of Mn1–Mn1 at 3.74 Å), −103; none of Mn2–Mn2 at 2.89 Å, all of Mn1–Mn2 at 3.44 Å and none of Mn1–Mn1 at 3.74 Å, −102; parallel, 0. With each relaxed and with the full k-points, this state lies 111 meV per Mn below parallel spins. The order that is lowest in the list ends 0.1 meV per Mn above this one. The gap depends on the order: in MS2 and on the same k-points, the other state, with a net moment of 1.0 μB per formula unit, has a gap that is 0.22 eV narrower. The list leaves out further states, from −100 up.", "This order strains the crystal by up to 0.5% and shifts atoms by up to 0.03 Å, which is averaged out in the structure above. Before that averaging, Mn2 has 6 O (4 at 1.91 to 1.94 and 2 at 2.29 to 2.30 Å).", "Band gap (MS2): 1.38 eV, direct, at a point near k = (0.5, 0.5, 0.32). The valence bands are as high at a point near k = (0.43, 0.43, 0.67), to within 0.01 eV. Here k is in the reciprocal axes of the conventional cell."]}, "run_times": {"this_calculation": ["VASP, MS2 single point, 14 runs (14 atoms, spin-polarised, light settings): from 4.9 min (32 k-points) to 14 min (75 k-points) on 4 vCPUs (AMD EPYC), summing to 2.3 h.", "VASP, MS2 single point, 11 runs (spin-polarised): from 4.1 min (14 atoms, 128 k-points) to 11 min (28 atoms, 32 k-points, light settings) on 16 vCPUs, summing to 86 min.", "The learned potential PET-OMat, finite-difference Hessian to precondition DFT's relaxation, 5 runs (14 atoms): 7 to 10 s each on 4 vCPUs (Intel Xeon), summing to 45 s.", "VASP, MS2 relaxation, 5 runs (14 atoms, spin-polarised): from 8.9 min (75 k-points, 3 steps) to 14 min (32 k-points, 5 steps) on 16 vCPUs, summing to 51 min.", "VASP, MS2 single point with band energies (14 atoms, 128 k-points, bands at 220 k-points, spin-polarised): 33 min on 16 vCPUs (Intel Xeon).", "Together these used 55 vCPU-hours."]}}